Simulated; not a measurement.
{"formula": "Cu2GeS3", "space_group": "Cc", "property": "relaxed structure and ground state", "method": {"name": "r²SCAN", "program": "ABINIT 10.8.3", "in_general": "The crystal is relaxed with density functional theory in ABINIT, a plane-wave PAW code, using r²SCAN, a meta-GGA functional, with spin. DFT starts from a learned potential's guess (PET-MAD or PET-OMat) where that lies near the starting structure, and from the starting structure too where the guess goes far. A few collinear magnetic orders are tried wherever a moment survives, and the relaxation keeps the starting symmetry unless such an order lowers it. All this is at 0 K, for perfectly ordered crystals, without zero-point energy, spin–orbit coupling, a Hubbard U or long-range dispersion forces. ABINIT's PAW files are the JTH set, which was made with PBE."}, "values": {"volume_Å3_per_atom": 18.36, "density_g_per_cm3": 4.46, "formation_energy_eV_per_atom": -0.407, "band_gap_eV": 0.37, "least_direct_gap_eV": 0.37, "magnetic_order": "none"}, "structure": {"cell": {"a": 6.431, "b": 11.227, "c": 6.453, "beta": 109}, "sites": [["Cu", "4a", 0, 0.0843, 0], ["Cu", "4a", 0.0044, 0.2522, 0.4988], ["Ge", "4a", 0.0199, 0.4124, 0.0182], ["S", "4a", 0.3794, 0.0825, 0.1323], ["S", "4a", 0.3806, 0.2475, 0.6257], ["S", "4a", 0.3842, 0.4153, 0.1244]], "relaxed_in": "r²SCAN", "starting_structure": "a calculated one from the Materials Project", "before_relaxation": {"space_group": "Cc", "cell": {"a": 6.418, "b": 11.203, "c": 6.44, "beta": 109.07}, "sites": [["Cu", "4a", 0, 0.085, 0], ["Cu", "4a", 0.0053, 0.2519, 0.5002], ["Ge", "4a", 0.0206, 0.4126, 0.0192], ["S", "4a", 0.3801, 0.0823, 0.1335], ["S", "4a", 0.3818, 0.2471, 0.6272], ["S", "4a", 0.3846, 0.4156, 0.1247]]}}, "notes_on_the_results": {"notes": ["Relaxed Cu₂GeS₃: space group Cc, 12 atoms in the primitive cell, 18.36 Å³ per atom, 4.46 g/cm³", "Neighbours: Cu1 has 4 S (2 at 2.28, 1 at 2.29 and 1 at 2.31 Å) [CuS₄ tetrahedron]. Cu2 has 4 S (2 at 2.28, 1 at 2.29 and 1 at 2.30 Å) [CuS₄ tetrahedron]. Ge has 4 S (2 at 2.22, 1 at 2.33 and 1 at 2.36 Å) [GeS₄ tetrahedron, angles 105 to 114°]. S1 has 2 Cu at 2.30 and 2.31 Å and 2 Ge at 2.33 and 2.36 Å. S2 has 1 Ge at 2.22 Å and 3 Cu (2 at 2.28 and 1 at 2.29 Å). S3 has 1 Ge at 2.22 Å and 3 Cu (2 at 2.28 and 1 at 2.29 Å). The shortest Cu–Ge distance is 3.60 Å, Cu–Cu 3.68 Å and Ge–Ge 3.78 Å.", "Formation energy: −0.407 eV per atom, from fcc Cu (space group Fm-3m), Ge (space group Fd-3m) and orthorhombic S₈ (space group Fddd).", "Magnetism: no moments survive from a start with parallel spins.", "Band gap (r²SCAN): 0.37 eV, direct, at Γ."]}, "run_times": {"this_calculation": ["ABINIT, r²SCAN single point, 3 runs (12 atoms): from 6.9 min (3×3×3 k-mesh, spin-polarised, light settings) to 11 min (128 k-points) on 16 vCPUs, summing to 28 min.", "The learned potential PET-OMat, finite-difference Hessian to precondition DFT's relaxation (12 atoms): 7 s on 4 vCPUs (AMD EPYC).", "ABINIT, r²SCAN relaxation (12 atoms, 45 k-points, 2 steps): 8.2 min on 16 vCPUs (AMD EPYC).", "ABINIT, r²SCAN single point with band energies (12 atoms, 96 k-points, bands at 213 k-points): 12 min on 16 vCPUs (Intel Xeon).", "Together these used 13 vCPU-hours."]}}